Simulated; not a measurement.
{"formula": "NaCu2NpCl8", "space_group": "P-1", "property": "refractive index and optical absorption", "method": {"name": "r²SCAN+rVV10 by independent particles, moved to HSE06's gap, without excitons, local fields, phonons or spin–orbit coupling", "program": "dft", "known_error": "We have no test on magnets, and in our tests on 54 other crystals with direct gaps over 1.2 eV, it missed the refractive index measured below the gap by 3% on average."}, "notes": ["Spin–orbit coupling, which is left out, splits a partly filled f shell, and may change the gap and this spectrum markedly.", "The onsets share the error of HSE06's gap. We have no test on such magnets, and in our tests on four magnetic dioxides of actinides HSE06 missed the measured gap by 0.3 eV on average.", "Coordinates of k are in the reciprocal axes of the conventional cell.", "The remaining notes are on the crystal's structure and ground state.", "r²SCAN binds monovalent Cu in halides too weakly against divalent Cu and the metal, by 0.3 to 0.5 eV for each Cu atom in our tests against measurement. So it makes the real CuCl, CuBr and CuI unstable, and halides with less Cu too stable.", "A partly filled 5f shell has several states in r²SCAN, and a calculation can end in one that is up to 0.1 eV per atom above the lowest, with another gap and another ranking of the magnetic orders.", "The ground state's moments on neptunium are the spins alone, without the orbital moments that spin–orbit coupling brings. The real moments on neptunium, and their order, may be quite different, or they may vanish.", "r²SCAN puts the filled 5f levels of neptunium too high and the empty ones too low, so the real gap may be much wider than r²SCAN's, as it was by 1.5 to 2 eV in our tests of three dioxides.", "r²SCAN+rVV10 can choose the wrong magnetic order, or give one to a crystal that really has none."], "caution": "Some of these results are doubtful; see the notes after them.", "values": {"refractive_index_at_long_wavelengths": 2.12, "electronic_permittivity": 4.48, "refractive_index_at_589_nm": 1.84, "refractive_index_at_589_nm_by_polarisation": {"at 51° from c": 1.78, "at 24° from a": 1.8, "at 30° from b": 1.94}, "birefringence_at_long_wavelengths": 0.487, "birefringence_at_589_nm": 0.166, "abbe_number": null, "onset_of_direct_absorption_at_1_per_μm_eV": 1.01, "onset_above_band_gap_eV": 0.11, "onset_of_direct_absorption_at_10_per_μm_eV": 1.06, "direct_absorption_at_589_nm_per_μm": 2.5, "efficiency_of_an_ideal_solar_cell_0.5_μm_thick_by_direct_absorption_percent": 24.7}, "structure": {"cell": {"a": 6.201, "b": 6.475, "c": 8.12, "alpha": 71.95, "beta": 89.78, "gamma": 76.03}, "sites": [["Na", "1a", 0, 0, 0], ["Cu", "2i", 0.4551, 0.3561, 0.1702], ["Np", "1b", 0, 0, 0.5], ["Cl", "2i", 0.1033, 0.2313, 0.6783], ["Cl", "2i", 0.1033, 0.2593, 0.2003], ["Cl", "2i", 0.4087, 0.7433, 0.5513], ["Cl", "2i", 0.4354, 0.7297, 0.0672]], "relaxed_in": "r²SCAN+rVV10", "starting_structure": "a calculated one from the Alexandria database"}, "ground_state": {"method": "r²SCAN+rVV10", "program": "dft", "energy_above_hull_meV_per_atom": 39, "magnetic_order": "ferrimagnetic"}, "notes_on_the_results": {"notes": ["Every transition is moved up by 0.61 eV, which makes the least direct gap 1.01 eV, as in HSE06. The band gap in HSE06 is 0.89 eV, and without phonons nothing is absorbed between the two.", "The transition across r²SCAN+rVV10's least direct gap, at the zone-boundary point k = (0.5, 0.5, 0.5), is weak: its Kane energy 2|p|²/m is 0.03 eV, as a mean over polarisations. No transition at that point up to 3.0 eV higher has a mean Kane energy of 1 eV. But absorption is strong just above that gap, so the transition across the least direct gap doesn't describe the edge.", "Some polarisation reaches 1 per μm at 1.01 eV, and at 1.36 eV all of them do, a spread of 0.36 eV. The first polarisation lies nearly perpendicular to the ab plane and the last at 10° from c, 32° apart.", "Up to 8 eV, the mean ε₂, smoothed by 0.1 eV, has peaks of 4.4 at 1.1 eV, 0.74 at 2.7 eV and 2.3 at 5.6 eV.", "Light of 589 nm lies above the direct gap, so the index there is the real part of a complex one, which we haven't tested and which can change fast with the wavelength. The mean index doesn't rise from 656 nm to 486, where it is 1.91 and 1.90, so it has no Abbe number.", "Sunlight (AM1.5G) offers 52.1 mA/cm² above the band gap of 0.89 eV, of which a film 500 nm thick on a mirror, with no reflection at its front, absorbs 44.5 by direct transitions. With only the radiative loss of a perfect absorber with that gap, a film's efficiency would be 24.7%. That is as uncertain as the absorption near the edge.", "The shift exceeds the gap that it corrects, so the strength of the absorption near the edge is uncertain. Where that absorption is strong, the index is uncertain too, even at long wavelengths. In a magnet one shift for all transitions is crude, and those within an ion's own shell, which colour many such crystals, are missing. With Np, spin–orbit coupling could lower the edge by anything from almost nothing to about 1.2 eV, and no value from this spectrum is corrected for that. If p, d or f levels of Np form a band edge, spin–orbit coupling mixes them, which can brighten a weak or forbidden transition, though not one that parity forbids, and can shrink the spread between polarisations. r²SCAN+rVV10 misplaces the f levels of Np, so the transitions from or to them are unreliable."]}, "run_times": {"this_property": ["HSE06 single point with band energies, 2 runs (12 atoms, 24 k-points, bands at 5 k-points, spin-polarised): 6.5 to 9.2 min each on 16 vCPUs (Intel Xeon).", "PBEsol+U single point, 2 runs (12 atoms, 12 k-points, spin-polarised): 38 s to 3.4 min each on 4 vCPUs (Intel Xeon).", "PBEsol+U search for the lowest filling of the orbitals (12 atoms, 12 k-points, spin-polarised, light settings): 2.9 min on 4 vCPUs (Intel Xeon).", "r²SCAN+rVV10 single point with independent-particle optics, 2 runs (12 atoms, 140 k-points, spin-polarised): 2.7 min (1 k-point for the optics, 28 empty bands) and 14 min (67 empty bands, k·p interpolation between the k-points) on 16 vCPUs (Intel Xeon).", "Together these used 9.1 vCPU-hours."]}}